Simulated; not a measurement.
{"formula": "BaN2", "space_group": "C2/c", "property": "phonon spectrum", "method": {"name": "harmonic phonons by finite displacements in r²SCAN", "program": "The DFT code for the forces and phonopy 4.13 for the interpolation, with our own scripts for the force constants and sums", "known_error": "Our tests against measurement had no spectrum whose electrons changed their state."}, "notes": ["Wavevectors q are in the reciprocal axes of the conventional cell.", "The remaining notes are on the crystal's structure and ground state.", "r²SCAN makes azides too stable beside N₂. So an azide can seem stable though the real one would release energy by giving off N₂."], "caution": "Some of these results are doubtful; see the notes after them.", "values": {"has_imaginary_modes": null, "highest_frequency_cm-1": null, "mean_frequency_cm-1": null, "zero_point_energy_meV_per_atom": null, "vibrational_entropy_J_per_K_mol_atoms": null, "isochoric_heat_capacity_J_per_K_mol_atoms": null}, "structure": {"cell": {"a": 7.162, "b": 4.406, "c": 7.324, "beta": 105.28}, "sites": [["Ba", "4e", 0, 0.1989, 0.25], ["N", "8f", 0.2033, 0.3552, 0.9546]], "relaxed_in": "r²SCAN", "starting_structure": "a measured one from the Crystallography Open Database"}, "ground_state": {"method": "r²SCAN", "program": "dft", "energy_above_hull_meV_per_atom": 0, "magnetic_order": "antiferromagnetic"}, "notes_on_the_results": {"notes": ["The spectrum isn't settled, since shifts of the atoms by about 0.003 Å changed the energy or the moments by more than harmonic forces allow.", "So the following numbers, which the forces give all the same, don't count as values. They may be far off, and show neither that the crystal is stable nor that it would distort. They were found by frozen waves at 20 distinct wavevectors, interpolated by phonopy from a superlattice that is at least 16 Å across. Its magnetic state has less symmetry than its space group, as has any distortion that comes with it, which can split modes, and where it makes two kinds of one named point, the softer is listed. The lowest mode is 163i cm⁻¹ at q = (3/4, 1/4, 1/4).", "At Γ the optical modes are at 88, 103, 120, 191, 205, 223, 239, 292, 306, 320, 325, 328, 359, 1472 and 1546 cm⁻¹. The whole spectrum's top is 1559 cm⁻¹.", "On the zone's boundary, where a wave doubles the cell, the lowest mode at each point is 130i cm⁻¹ at q = (1/2, 1/2, 0), 124i cm⁻¹ at q = (1, 0, 1/2), 51 cm⁻¹ at q = (1, 0, 0), 56 cm⁻¹ at q = (0, 0, 1/2) and 72 cm⁻¹ at q = (1/2, 1/2, 1/2).", "With every imaginary mode, which is 1.9% of all, taken as a real one of the same size, the sums over the zone give a mean frequency of 343 cm⁻¹, a zero-point energy of 63.8 meV per atom, and at 298 K an entropy of 27.4 and a heat capacity of 20.2 J/(K·mol of atoms). The lowest gap in the spectrum runs from 398 to 1192 cm⁻¹.", "The remaining notes are on the crystal's structure and ground state.", "An estimate puts this formula's other structure higher. It rests on a stored DFT result in the DFT code's r²SCAN.", "Only some starts reach its moments, and DFT often gives such a metal moments that the real one lacks, so this one's may not be real.", "In its magnetic order, a distortion strains the crystal by up to 0.3%, which is averaged out in the structure that is given."]}, "run_times": {"this_property": ["r²SCAN single point, 190 runs (spin-polarised): from 15 s (12 atoms, 432 k-points) to 14 min (48 atoms, 108 k-points) on 16 vCPUs, summing to 11 h.", "phonopy, phonon spectrum and thermal properties from given force constants (6 atoms): 2 s on 4 vCPUs (Intel Xeon).", "Together these used 180 vCPU-hours."]}}